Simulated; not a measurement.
{"material": "amorphous SiO₂/largely crystalline HfO₂ with an oxide layer of 75% Nb and 25% Ca", "family": "dipole layers between amorphous silica and largely crystalline hafnia", "design": {"dopant": "Ca", "codopant": "Nb", "share": 75}, "added_cations_1e14_per_cm2": {"Ca": 1.81, "Nb": 5.44}, "method": "Learned potentials made this structure. NEP89 quenched the two films, and PET-MAD relaxed them, and then, with every mass set to 25 u, melted the middle of the stack at 5000 K, held it at 3200 K for 4.5 ps, cooled it to 1400 K in 9 ps and then to 100 K, and relaxed it. r²SCAN at 500 eV (PAW, Γ point, dipole correction) then relaxed it for up to 12 steps, towards 0.12 eV/Å. Atoms tagged 0 stayed where the potentials put them, and those tagged 2 moved as one body. The undoped stacks' and crystalline oxides' values were calculated beforehand in the DFT code, with the same PAW files. A threshold shift is the vacuum step of a blank, which is the same stack with a layer of HfO₂, less this stack's.", "check_against_measurements": "This method missed its check: for six elements, differences between mean shifts were 0.32 V off, where 0.25 was allowed and predicting no change gives 0.44. That supports a large change's direction, and not its size. The other quantities are unchecked. No measured shift was compared for Ca. No measured shift was compared for Nb.", "limits": "There is no silicon channel, gate metal or fixed charge, and the layer was put at the interface by hand. The potentials have no explicit long-range electrostatics. PET-MAD's energies favour large dipoles more than r²SCAN's do, so it probably exaggerates differences between layers. The slab's free faces can set its gap. The melt's height is fixed by an assumed volume for each oxide, which the added thickness mostly repeats.", "note": "This is one small glass. Its step scatters from glass to glass by 0.6 to 1.2 V, depending on the layer, so only the mean of many is a prediction. A state's shares are as the DFT code divides it among the atoms, and another division would give other shares.", "zero_of_the_shifts": "The blank only adds HfO₂ to HfO₂, which should shift nothing, yet its vacuum step lies 0.26 ± 0.05 V from that of the stack with no layer, for an unknown cause. So the zero of these shifts is unsure by about that much, and those from the blank were mostly more negative than the measured ones.", "threshold_shift_of_all_cells_V": {"mean": -0.289, "standard_error": 0.073, "cells": 126, "mean_from_the_stack_with_no_layer": -0.029}, "r2SCAN": {"vacuum_step_hafnia_less_silica_eV": -2.006, "slab_gap_eV": 2.481, "highest_filled_state_shares": {"O": 0.94, "Si": 0.04, "Hf": 0.0, "Nb": 0.0, "Ca": 0.02}, "lowest_empty_state_shares": {"O": 0.32, "Si": 0.0, "Hf": 0.07, "Nb": 0.61, "Ca": 0.0}, "threshold_shift_V": -0.38, "largest_force_left_eV_per_angstrom": 0.099, "dopants": {"Ca": {"effective_coordination_number": 4.54, "oxygen_bond_angstrom": 2.343, "share_of_its_oxygens_on_Si": 0.64, "share_of_its_oxygens_on_Hf": 0.18}, "Nb": {"effective_coordination_number": 4.92, "oxygen_bond_angstrom": 1.961, "share_of_its_oxygens_on_Si": 0.28, "share_of_its_oxygens_on_Hf": 0.59}}, "Si_O_Si_bridges": 43, "oxygens_on_one_Si": 11, "O_O_bonds": 0}, "structure_from_the_learned_potentials": {"cell_angstrom": [10.5, 10.5, 30.0], "elements": "O Si Si Si O O O Si O O O Si Si O Si O Si Si Si O Si O O Si O O O Si Si O O O O O Si O O Si O O Si O O O O Si O O Si O O O O Si O Si O O O Si Si O O Si O O O O O O O O Hf O O Hf O O O O Hf O O Hf Hf O Hf O O O Hf O Hf O O O O O Hf O Hf O O O Hf O O Hf O O Hf Hf O O Hf O O O O Hf Hf O O O O Hf O Hf O O Hf O O O Hf O O O Hf O Hf O O Hf O O O O O O O Nb Nb O O O Ca Nb O O O O O Nb Ca Nb Nb O O", "tags": "1110001111100100011011100101100111000101100000110010101100000111001000012121221112122112221111122121211122121111212222112211112222121122222211211111111111111111111111111", "positions_angstrom": [[0.076, 2.693, 12.581], [0.517, 2.765, 10.962], [6.391, 7.303, 9.437], [1.159, 3.825, 6.22], [6.919, 7.622, 6.235], [6.469, 1.469, 6.457], [10.243, 3.981, 10.107], [6.482, 3.695, 13.625], [7.489, 2.488, 13.324], [7.843, 0.876, 11.255], [3.915, 10.089, 11.553], [8.874, 3.632, 6.545], [10.361, 4.846, 8.72], [0.499, 0.918, 14.955], [3.841, 4.795, 6.023], [1.033, 4.197, 7.806], [7.846, 0.888, 7.134], [7.042, 1.417, 10.009], [4.708, 9.9, 10.151], [4.77, 3.497, 5.624], [7.37, 5.438, 15.823], [10.482, 1.24, 10.481], [2.433, 8.761, 13.248], [8.081, 8.376, 7.119], [1.217, 0.791, 8.456], [7.217, 3.467, 18.97], [1.856, 8.238, 7.637], [3.292, 7.766, 14.182], [0.614, 10.442, 9.705], [8.982, 2.022, 6.838], [10.392, 9.069, 9.089], [0.551, 6.835, 14.844], [5.525, 8.46, 10.21], [0.622, 8.998, 17.124], [2.26, 1.358, 7.354], [3.602, 4.779, 7.622], [3.718, 9.927, 8.847], [7.8, 0.925, 12.869], [2.317, 4.683, 5.431], [6.99, 3.072, 10.206], [0.266, 1.255, 13.34], [7.567, 8.204, 8.678], [1.594, 2.268, 6.205], [10.159, 4.002, 5.593], [4.715, 6.122, 5.702], [6.066, 3.047, 6.508], [8.167, 3.971, 16.171], [5.558, 0.768, 9.992], [0.318, 7.854, 8.113], [0.245, 6.421, 8.886], [1.542, 9.634, 10.778], [8.157, 9.908, 6.578], [4.792, 8.189, 14.543], [4.162, 3.597, 8.565], [5.209, 3.306, 14.6], [6.07, 4.362, 10.621], [7.372, 3.883, 5.983], [3.384, 2.216, 8.166], [7.768, 0.681, 8.72], [3.17, 9.232, 7.47], [5.41, 7.195, 6.712], [4.51, 4.155, 10.067], [6.645, 5.904, 10.337], [2.406, 9.923, 12.111], [5.585, 6.609, 8.227], [2.811, 0.039, 6.577], [1.703, 0.703, 12.789], [9.612, 7.793, 6.992], [8.996, 4.578, 7.868], [4.389, 8.449, 6.78], [5.712, 3.369, 8.079], [8.647, 6.323, 16.375], [4.23, 0.058, 24.14], [9.824, 7.161, 18.714], [5.702, 0.059, 22.756], [3.21, 0.083, 20.444], [2.937, 8.815, 24.513], [8.222, 7.057, 22.561], [2.941, 7.494, 15.826], [4.383, 5.306, 20.595], [8.515, 3.599, 20.506], [8.225, 3.558, 22.562], [7.101, 0.085, 18.963], [4.23, 3.558, 24.143], [6.814, 5.311, 23.047], [4.613, 0.088, 18.938], [0.578, 1.82, 19.209], [5.697, 7.059, 22.753], [0.131, 1.808, 24.564], [0.13, 8.809, 24.566], [5.777, 1.748, 19.232], [1.884, 3.994, 14.51], [5.867, 5.285, 19.162], [5.556, 8.709, 17.102], [1.825, 5.296, 20.862], [2.976, 0.059, 22.555], [5.378, 8.807, 24.568], [7.105, 8.793, 20.874], [9.482, 3.558, 24.144], [1.842, 1.84, 20.92], [1.563, 5.313, 23.041], [9.603, 1.82, 20.625], [9.794, 10.448, 18.898], [1.849, 8.846, 20.913], [1.567, 1.81, 23.04], [0.446, 7.062, 22.75], [4.641, 6.925, 18.614], [6.817, 1.808, 23.048], [1.808, 0.124, 19.009], [7.082, 1.797, 20.906], [0.623, 8.842, 19.234], [5.792, 8.887, 19.139], [5.702, 3.559, 22.756], [7.172, 7.076, 19.04], [1.566, 8.811, 23.039], [0.451, 0.06, 22.75], [0.128, 5.31, 24.566], [5.375, 5.31, 24.569], [7.103, 5.296, 20.864], [3.186, 3.576, 20.419], [9.48, 7.059, 24.143], [8.228, 0.052, 22.563], [4.33, 1.878, 20.669], [9.177, 8.889, 15.634], [1.838, 7.092, 19.02], [8.449, 0.039, 20.452], [2.974, 3.561, 22.559], [9.484, 0.056, 24.142], [8.188, 5.311, 24.517], [8.191, 1.811, 24.518], [8.336, 2.559, 17.333], [2.934, 5.315, 24.512], [3.025, 6.215, 13.697], [6.119, 5.232, 17.024], [6.815, 8.809, 23.046], [2.97, 7.068, 22.557], [0.449, 3.561, 22.751], [2.938, 1.812, 24.512], [4.227, 7.06, 24.141], [5.378, 1.808, 24.569], [3.232, 7.022, 20.424], [9.588, 8.686, 20.702], [8.188, 8.808, 24.519], [0.618, 5.327, 19.064], [4.35, 8.73, 20.562], [10.345, 1.806, 17.279], [5.74, 4.204, 12.227], [7.194, 4.992, 14.236], [2.067, 3.084, 10.917], [8.323, 0.738, 16.281], [6.746, 10.456, 13.492], [8.508, 7.098, 20.37], [2.024, 5.499, 15.407], [1.778, 3.557, 18.962], [3.726, 5.151, 16.361], [0.831, 5.616, 17.02], [6.878, 9.275, 15.202], [4.679, 3.283, 16.503], [3.332, 2.239, 16.593], [9.589, 5.468, 20.58], [9.348, 0.49, 13.216], [6.151, 2.141, 17.163], [6.514, 6.909, 15.471], [10.154, 7.365, 16.34], [3.196, 4.027, 12.526], [4.9, 7.089, 16.41], [10.072, 0.092, 16.343], [9.729, 3.64, 18.82], [4.627, 3.589, 18.738]]}, "structure_after_r2SCAN": {"cell_angstrom": [10.5, 10.5, 30.0], "elements": "O Si Si Si O O O Si O O O Si Si O Si O Si Si Si O Si O O Si O O O Si Si O O O O O Si O O Si O O Si O O O O Si O O Si O O O O Si O Si O O O Si Si O O Si O O O O O O O O Hf O O Hf O O O O Hf O O Hf Hf O Hf O O O Hf O Hf O O O O O Hf O Hf O O O Hf O O Hf O O Hf Hf O O Hf O O O O Hf Hf O O O O Hf O Hf O O Hf O O O Hf O O O Hf O Hf O O Hf O O O O O O O Nb Nb O O O Ca Nb O O O O O Nb Ca Nb Nb O O", "tags": "1110001111100100011011100101100111000101100000110010101100000111001000012121221112122112221111122121211122121111212222112211112222121122222211211111111111111111111111111", "positions_angstrom": [[0.176, 2.714, 12.584], [0.557, 2.76, 10.946], [6.394, 7.314, 9.427], [1.159, 3.825, 6.22], [6.919, 7.622, 6.235], [6.469, 1.469, 6.457], [10.27, 3.978, 10.11], [6.617, 3.813, 13.548], [7.691, 2.676, 13.216], [7.86, 0.894, 11.254], [3.956, 10.143, 11.519], [8.874, 3.632, 6.545], [10.361, 4.846, 8.72], [0.62, 0.958, 14.95], [3.841, 4.795, 6.023], [1.033, 4.197, 7.806], [7.846, 0.888, 7.134], [7.061, 1.43, 10.0], [4.734, 9.926, 10.119], [4.77, 3.497, 5.624], [7.616, 5.572, 15.695], [10.503, 1.232, 10.499], [2.585, 8.755, 13.185], [8.081, 8.376, 7.119], [1.217, 0.791, 8.456], [7.542, 3.627, 18.838], [1.856, 8.238, 7.637], [3.503, 7.772, 14.058], [0.623, 10.437, 9.701], [8.982, 2.022, 6.838], [10.392, 9.069, 9.089], [0.788, 6.881, 14.715], [5.531, 8.477, 10.196], [0.935, 9.047, 16.994], [2.26, 1.358, 7.354], [3.602, 4.779, 7.622], [3.718, 9.927, 8.847], [7.864, 1.072, 12.858], [2.317, 4.683, 5.431], [7.022, 3.085, 10.177], [0.334, 1.275, 13.347], [7.567, 8.204, 8.678], [1.594, 2.268, 6.205], [10.159, 4.002, 5.593], [4.715, 6.122, 5.702], [6.066, 3.047, 6.508], [8.392, 4.063, 15.956], [5.572, 0.799, 9.968], [0.318, 7.854, 8.113], [0.245, 6.421, 8.886], [1.57, 9.622, 10.758], [8.157, 9.908, 6.578], [5.053, 8.094, 14.345], [4.162, 3.597, 8.565], [5.402, 3.356, 14.55], [6.112, 4.381, 10.573], [7.372, 3.883, 5.983], [3.384, 2.216, 8.166], [7.768, 0.681, 8.72], [3.17, 9.232, 7.47], [5.41, 7.195, 6.712], [4.532, 4.168, 10.065], [6.679, 5.921, 10.311], [2.46, 9.927, 12.068], [5.585, 6.609, 8.227], [2.811, 0.039, 6.577], [1.738, 0.674, 12.774], [9.612, 7.793, 6.992], [8.996, 4.578, 7.868], [4.389, 8.449, 6.78], [5.712, 3.369, 8.079], [8.959, 6.355, 16.249], [4.609, 0.226, 23.998], [10.114, 7.297, 18.612], [6.082, 0.227, 22.613], [3.519, 0.25, 20.299], [3.317, 8.983, 24.37], [8.602, 7.225, 22.419], [3.19, 7.576, 15.704], [4.746, 5.462, 20.516], [8.86, 3.769, 20.359], [8.605, 3.726, 22.42], [7.397, 0.225, 18.854], [4.609, 3.726, 24.001], [7.193, 5.479, 22.905], [4.913, 0.258, 18.811], [0.941, 2.045, 19.004], [6.076, 7.227, 22.611], [0.51, 1.976, 24.421], [0.51, 8.977, 24.424], [6.097, 1.897, 19.133], [2.126, 4.003, 14.49], [6.187, 5.442, 19.048], [5.711, 8.849, 16.977], [2.187, 5.46, 20.732], [3.356, 0.227, 22.413], [5.757, 8.975, 24.426], [7.464, 8.942, 20.727], [9.861, 3.726, 24.002], [2.191, 2.012, 20.769], [1.943, 5.48, 22.899], [9.951, 1.95, 20.378], [10.053, 10.504, 18.616], [2.206, 9.018, 20.766], [1.946, 1.978, 22.898], [0.825, 7.229, 22.608], [4.935, 7.036, 18.518], [7.196, 1.976, 22.906], [2.08, 0.293, 18.871], [7.45, 1.963, 20.768], [0.962, 8.98, 19.092], [6.094, 9.045, 18.988], [6.081, 3.727, 22.614], [7.48, 7.235, 18.895], [1.946, 8.979, 22.897], [0.83, 0.228, 22.608], [0.508, 5.478, 24.424], [5.755, 5.478, 24.427], [7.465, 5.464, 20.717], [3.538, 3.739, 20.296], [9.859, 7.227, 24.001], [8.607, 0.22, 22.421], [4.674, 2.033, 20.57], [9.401, 8.982, 15.627], [2.156, 7.254, 18.903], [8.793, 0.185, 20.286], [3.354, 3.729, 22.417], [9.864, 0.224, 24.0], [8.568, 5.479, 24.375], [8.57, 1.979, 24.376], [8.588, 2.714, 17.187], [3.314, 5.482, 24.37], [3.205, 6.221, 13.589], [6.379, 5.348, 16.897], [7.195, 8.977, 22.904], [3.35, 7.236, 22.415], [0.829, 3.729, 22.609], [3.318, 1.979, 24.37], [4.606, 7.228, 23.999], [5.758, 1.976, 24.427], [3.584, 7.176, 20.284], [9.943, 8.868, 20.562], [8.568, 8.976, 24.377], [0.937, 5.496, 18.973], [4.696, 8.891, 20.427], [10.574, 1.989, 17.168], [5.798, 4.251, 12.183], [7.271, 5.158, 14.133], [2.111, 3.057, 10.858], [8.523, 0.825, 16.27], [6.751, 10.738, 13.566], [8.838, 7.264, 20.223], [2.273, 5.548, 15.31], [2.117, 3.739, 18.835], [3.991, 5.266, 16.274], [1.134, 5.758, 16.937], [7.124, 9.431, 15.143], [4.925, 3.393, 16.439], [3.588, 2.349, 16.62], [9.938, 5.643, 20.503], [9.386, 0.56, 13.232], [6.422, 2.277, 17.079], [6.867, 7.118, 15.464], [10.432, 7.446, 16.214], [3.282, 4.036, 12.403], [5.157, 7.185, 16.27], [10.262, 0.154, 16.407], [10.059, 3.871, 18.692], [4.944, 3.752, 18.654]]}, "run_times": ["melt and quench of 2 cells with the learned potential PET-MAD, 64 runs (169 atoms): 3,051 to 6,367 s each on 4 vCPUs (AMD EPYC).", "r²SCAN relaxation, 128 runs (169 atoms): 98 to 828 s each on 16 vCPUs (AMD EPYC, Intel Xeon).", "HSE06 single point, 3 runs (169 atoms): 492 to 898 s each on 16 vCPUs (AMD EPYC, Intel Xeon)."]}